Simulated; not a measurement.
{"formula": "LaPO4", "space_group": "P2_1/c", "property": "the elastic constants, and the bulk, shear and Young's moduli", "method": {"name": "small strains, starting from the crystal as relaxed in r²SCAN", "program": "VASP 6.6.1", "run_in": "r²SCAN", "as_run": ["VASP strained the relaxed crystal, in r²SCAN."], "in_general": "The cell is strained slightly along each independent direction, its atoms are relaxed, and the elastic constants are read from the stresses, in the ground state's own method and magnetic order. The moduli are Hill's means for a dense polycrystal at 0 K. They say how a perfect crystal gives at first, and nothing of when it yields or breaks. Our DFT code, VASP or ABINIT gives the forces and stresses, and our own scripts fit the constants to them. Outside our DFT code they also relax the atoms, and they correct VASP's stress for its cutoff."}, "notes": ["VASP strained the relaxed crystal, in r²SCAN."], "values": {"bulk_modulus_in_GPa": 117, "shear_modulus_in_GPa": 54, "Young's_modulus_in_GPa": 140}, "structure": {"cell": {"a": 6.505, "b": 7.095, "c": 8.292, "beta": 126.41}, "sites": [["La", "4e", 0.1821, 0.16, 0.2827], ["P", "4e", 0.3078, 0.6637, 0.1954], ["O", "4e", 0.1175, 0.6694, 0.6195], ["O", "4e", 0.1956, 0.5078, 0.2505], ["O", "4e", 0.3297, 0.6072, 0.0268], ["O", "4e", 0.4187, 0.2148, 0.1288]], "relaxed_in": "r²SCAN", "starting_structure": "a measured one from the Crystallography Open Database"}, "notes_on_the_results": {"notes": ["Elastic constants in GPa (atoms relaxed under strains of about 1%, x along a and y in the plane of a and b): C₁₁ = 253, C₁₂ = 74.6, C₁₃ = 71.1, C₂₂ = 208, C₂₃ = 70.0, C₃₃ = 183, C₄₄ = 47.0, C₅₅ = 45.0, C₆₆ = 47.5, C₁₅ = −2.5, C₂₅ = −16.0, C₃₅ = −16.2, C₄₆ = −12.1.", "A polycrystal, by Hill's mean: bulk modulus 117 GPa, shear modulus 53.8 GPa, Young's modulus 140 GPa, Poisson's ratio 0.30."]}, "run_times": {"this_calculation": ["The learned potential PET-OMat, finite-difference Hessian to precondition DFT's relaxation, 9 runs (24 atoms): 9 to 16 s each on 4 vCPUs, summing to 2.1 min.", "VASP, r²SCAN relaxation in a fixed cell for the elastic constants, 9 runs (24 atoms, 60 k-points): from 12 min (2 steps) to 1.7 h (4 steps) on 16 vCPUs, summing to 5.7 h.", "Together these used 91 vCPU-hours."]}}